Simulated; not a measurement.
{"formula": "Na2AgTcF8", "space_group": "Cmmm", "property": "refractive index and optical absorption", "method": {"name": "r²SCAN by independent particles, moved to HSE06's gap, without excitons, local fields, phonons or spin–orbit coupling", "program": "dft", "known_error": "We have no test on magnets, and in our tests on 54 other crystals with direct gaps over 1.2 eV, it missed the refractive index measured below the gap by 3% on average."}, "notes": ["The onsets share the error of HSE06's gap. In our one test on a magnet of a 4d or 5d metal HSE06's gap was about 2 eV wider than the measured one, and in 44 magnetic insulators of 3d metals it missed by 0.7 eV on average.", "The remaining notes are on the crystal's structure and ground state.", "r²SCAN can choose the wrong magnetic order, or give one to a crystal that really has none."], "caution": "Some of these results are doubtful; see the notes after them.", "structure": {"cell": {"a": 6.84, "b": 7.144, "c": 7.004}, "sites": [["Na", "4k", 0, 0, 0.2475], ["Ag", "2b", 0.5, 0, 0], ["Tc", "2c", 0.5, 0, 0.5], ["F", "4g", 0.2062, 0, 0], ["F", "4h", 0.2173, 0, 0.5], ["F", "8n", 0, 0.3188, 0.2952]], "relaxed_in": "r²SCAN", "starting_structure": "a calculated one from the Alexandria database"}, "values": {"refractive_index_at_long_wavelengths": 1.72, "electronic_permittivity": 2.97, "refractive_index_at_589_nm": 2.25, "refractive_index_at_589_nm_by_polarisation": {"along a": 1.78, "along b": 1.54, "along c": 3.1}, "birefringence_at_long_wavelengths": 0.469, "birefringence_at_589_nm": 1.566, "abbe_number": null, "onset_of_direct_absorption_at_1_per_μm_eV": 2.13, "onset_above_band_gap_eV": 0.03, "onset_of_direct_absorption_at_10_per_μm_eV": 2.29, "direct_absorption_at_589_nm_per_μm": 0, "efficiency_of_an_ideal_solar_cell_0.5_μm_thick_by_direct_absorption_percent": 17.0}, "ground_state": {"method": "r²SCAN", "program": "dft", "energy_above_hull_meV_per_atom": 21, "magnetic_order": "antiferromagnetic"}, "notes_on_the_results": {"notes": ["Every transition is moved up by 1.43 eV, which makes the least direct gap 2.13 eV, as in HSE06. The band gap in HSE06 is 2.10 eV, and without phonons nothing is absorbed between the two.", "The transition across r²SCAN's least direct gap is weak: its Kane energy 2|p|²/m is 0.02 eV, as a mean over polarisations (0.00 along a, 0.00 along b and 0.06 along c). No transition at that point up to 3.0 eV higher has a mean Kane energy of 1 eV.", "Some polarisation reaches 1 per μm at 2.13 eV, and each has done so by 4.30 eV. But they don't all reach it at once until 5.56 eV. By axis, it is first reached at 2.32 eV along a, 2.29 eV along b and 2.13 eV along c.", "Up to 9 eV, the mean ε₂, smoothed by 0.1 eV, has 5 peaks, of which the lowest in energy and the most prominent are 5.5 at 2.4 eV, 2.2 at 5.0 eV, 0.49 at 5.7 eV and 2.2 at 7.5 eV.", "The mean index doesn't rise from 656 nm to 486, where it is 1.98 and 1.09, so it has no Abbe number.", "Sunlight (AM1.5G) offers 12.4 mA/cm² above the band gap of 2.10 eV, of which a film 500 nm thick on a mirror, with no reflection at its front, absorbs 10.3. With only the radiative loss of a perfect absorber with that gap, a film's efficiency would be 17.0%. That is as uncertain as the absorption near the edge.", "The shift exceeds the gap that it corrects, so the strength of the absorption near the edge is uncertain. Where that absorption is strong, the index is uncertain too, even at long wavelengths. In a magnet one shift for all transitions is crude, and those within an ion's own shell, which colour many such crystals, are missing.", "The order of its spins splits polarisations that the given structure makes alike, so the spread of the onsets is unsure, and the birefringence may owe something to that order.", "The remaining notes are on the crystal's structure and ground state.", "Without a U, the gap in r²SCAN of a compound with moments on an open d shell can be several times too narrow."]}, "run_times": {"this_property": ["HSE06 single point with band energies (24 atoms, 24 k-points, bands at 5 k-points, spin-polarised): 77 s on 16 vCPUs (Intel Xeon).", "r²SCAN single point with independent-particle optics (24 atoms, 108 k-points, 191 bands, k·p interpolation between the k-points, spin-polarised): 1.8 min on 16 vCPUs (Intel Xeon).", "r²SCAN single point with independent-particle optics (24 atoms, 108 k-points, 1 k-point for the optics, 42 empty bands, spin-polarised): 66 s on 16 vCPUs (Intel Xeon).", "Together these used 67 vCPU-minutes."]}}